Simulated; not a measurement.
{"formula": "C42H30N2O2", "space_group": "P-1", "property": "effective masses", "method": {"name": "r²SCAN+rVV10 without spin–orbit coupling or phonons, as the bare bands' conductivity masses, averaged over each edge's carriers at 300 K", "program": "The DFT code and BoltzTraP2 26.3.1"}, "notes": ["A carrier's mass is the harmonic mean over directions.", "The distance to the next band is the least at one k-point, among the states within 0.1 eV of the edge.", "A density-of-states mass gives the effective density of states at 300 K, and can lie under the conductivity mass where a band isn't parabolic.", "Values are capped at 50 mₑ. A heavier mass is only rough, and the interpolation's noise can make it far too light.", "Coordinates of k are in the reciprocal axes of the conventional cell."], "caution": "The crystal's structure or ground state is in some doubt; see the notes after the results.", "values": {"electron_mass_mₑ": 4.6, "electron_masses_by_direction_mₑ": {"at 12° from b": 2.1, "at 13° from the normal to the bc plane": 5.6, "normal to the ab plane": "over 50"}, "electron_density_of_states_mass_mₑ": 4.5, "effective_density_of_conduction_states_at_300_K_per_cm3": 2.4e+20, "conduction_bottom_at": "zone-boundary point k = (0.5, 0.5, 0.5)", "distance_to_the_next_conduction_band_eV": 1.58, "hole_mass_mₑ": 7.7, "hole_masses_by_direction_mₑ": {"at 14° from a": 4.2, "at 18° from [1−10]": 9.5, "at 16° from the normal to the ab plane": 23}, "hole_density_of_states_mass_mₑ": 5.6, "effective_density_of_valence_states_at_300_K_per_cm3": 3.3e+20, "valence_top_at": "zone-boundary point k = (0, 0.5, 0)", "distance_to_the_next_valence_band_eV": 0.07}, "structure": {"cell": {"a": 5.758, "b": 9.178, "c": 14.482, "alpha": 71.84, "beta": 88.55, "gamma": 77.9}, "sites": [["C", "2i", 0.017, 0.2813, 0.0332], ["C", "2i", 0.052, 0.6158, 0.6403], ["C", "2i", 0.0606, 0.2997, 0.7601], ["C", "2i", 0.0794, 0.1405, 0.8081], ["C", "2i", 0.0898, 0.3285, 0.4283], ["C", "2i", 0.1085, 0.3224, 0.184], ["C", "2i", 0.1312, 0.6198, 0.8067], ["C", "2i", 0.181, 0.2719, 0.1046], ["C", "2i", 0.2188, 0.5505, 0.7252], ["C", "2i", 0.2225, 0.6607, 0.9572], ["C", "2i", 0.2443, 0.3722, 0.7691], ["C", "2i", 0.2489, 0.0894, 0.5592], ["C", "2i", 0.2578, 0.2449, 0.5066], ["C", "2i", 0.2808, 0.0535, 0.866], ["C", "2i", 0.2965, 0.6127, 0.8774], ["C", "2i", 0.3875, 0.7841, 0.3953], ["C", "2i", 0.3952, 0.9388, 0.3476], ["C", "2i", 0.4199, -0.0017, 0.6311], ["C", "2i", 0.4482, 0.2838, 0.8257], ["C", "2i", 0.4389, 0.3098, 0.5328], ["C", "2i", 0.4659, 0.1253, 0.8743], ["H", "2i", 0.0639, 0.9158, 0.199], ["H", "2i", 0.0749, 0.244, 0.9708], ["H", "2i", 0.0975, 0.6309, 0.2841], ["H", "2i", 0.1073, 0.0404, 0.5413], ["H", "2i", 0.2387, 0.3179, 0.2383], ["H", "2i", 0.2429, 0.7343, 0.381], ["H", "2i", 0.2919, 0.9302, 0.9039], ["H", "2i", 0.2564, 1.0123, 0.294], ["H", "2i", 0.3538, 0.6537, 0.0117], ["H", "2i", 0.3678, 0.2258, 0.0985], ["H", "2i", 0.4127, 0.8769, 0.6683], ["H", "2i", 0.3753, 0.9426, 0.0814], ["H", "2i", 0.407, 0.6603, 0.1688], ["H", "2i", 0.4832, 0.5695, 0.8698], ["H", "2i", 0.5041, 0.5462, 0.6479], ["O", "2i", 0.4446, 0.5886, 0.7004], ["N", "2i", 0.4462, 0.4648, 0.4792]], "relaxed_in": "r²SCAN+rVV10", "starting_structure": "a measured one from the Crystallography Open Database"}, "ground_state": {"method": "r²SCAN+rVV10", "program": "dft", "energy_above_hull_meV_per_atom": 259, "magnetic_order": "none"}, "notes_on_the_results": {"notes": ["Electrons, whose edge lies at the zone-boundary point k = (0.5, 0.5, 0.5): 2.09 mₑ at 12° from b, 5.58 at 13° from the normal to the bc plane and 7100 normal to the ab plane, with a harmonic mean of 4.56. Their density-of-states mass, with all bands and valleys, is 4.47 mₑ. At the edge's own wavevector, the next band lies 1.87 eV higher. Among the states within 0.1 eV of the edge, that vertical distance falls to about 1.58 eV.", "The remaining notes are on the crystal's structure and ground state.", "In our tests on crystals of molecules, so narrow a gap in r²SCAN+rVV10 was typically 25 to 40% narrower than HSE06's, which may itself be too narrow."], "on_the_method": {"known_error": "We have no test on crystals of molecules or on bands as narrow as its electrons' and holes', whose masses depend strongly on the functional, and whose real carriers often hop as small polarons."}}, "run_times": {"this_property": ["r²SCAN+rVV10 single point with band energies, 4 runs (76 atoms, 18 k-points): from 35 s (bands at 51 k-points) to 2.8 min (bands at 320 k-points) on 16 vCPUs (Intel Xeon), summing to 8.4 min.", "BoltzTraP2, band interpolation and Boltzmann transport (76 atoms, 7 bands, 309 irreducible k-points): 3 s on 4 vCPUs (AMD EPYC).", "Together these used 2.2 vCPU-hours."]}}